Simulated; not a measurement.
{"formula": "Co3RhAs4", "space_group": "Pm", "property": "relaxed structure and formation energy", "method": {"name": "r²SCAN", "program": "dft", "known_error": "On magnetic metals in our tests, it missed measured formation enthalpies by 0.08 eV per atom and volumes by 2% on average. Its competing phases and elements may have used any of our builds. Put on one zero, their energies agreed within 0.13 meV per atom in nine of ten, but about one magnetic run in fifty ended in another state."}, "notes": ["A learned potential took the relaxation's first steps, and DFT finished it. No distortion of lower symmetry was looked for, except any that an order of spins or orbitals brings, so the crystal may be unstable against one.", "The hull is built from a list of measured and predicted phases of these elements, in the same method. Most of those were relaxed by a learned potential and then loosely by DFT, which in a few left the potential's cell as it was.", "In our tests the cohesive energies of 22 transition metals missed by 0.4 eV per atom on average, and a compound carries its elements' errors in proportion.", "The states at the Fermi level are averaged over about 0.1 eV.", "A label such as Co1 counts that element's sites, in the structure's order.", "Our list of phases has no other structure of this formula, so none was compared.", "r²SCAN puts the magnetic metals Cr, Fe and Co too low in energy beside many of their compounds, so one that has been made can seem unstable, most of all where that element is among its competing phases. In our tests, the formation energies of CoSb, Co₂P, Zr₂Co, HfCo₂, FeGe, FeSi and Cr₃Si lay about 0.1 to 0.2 eV per atom above measured ones, but those of Pt's alloys with Cr or Fe (CrPt₃, FePt, FePt₃ and Fe₃Pt) lay about as far below.", "r²SCAN can give a metal moments that are too large, or that the real one lacks, and can choose the wrong order."], "values": {"formation_energy_eV_per_atom": -0.261, "energy_above_hull_meV_per_atom": 56, "cohesive_energy_eV_per_atom": 4.15, "band_gap_eV": 0.0, "states_at_fermi_level_per_eV_per_atom": 0.3, "unenhanced_sommerfeld_coefficient_mJ_per_K2_per_mol_of_atoms": 0.71, "density_g_per_cm3": 8.67, "volume_Å3_per_atom": 13.87, "magnetic_order": "ferromagnetic", "kind_of_order_is_decided_in_this_method": true, "net_moment_μB_per_formula_unit": 1.37, "dimensions_of_bonding": 3, "is_polar": true, "nearest_neighbours_Å": {"Co–As": 2.28, "Rh–As": 2.38}, "neighbours": {"Co1": "6 As at 2.38 to 2.48 Å, 2 Co at 2.69 and 2.73 Å and 2 Rh at 3.00 Å [CoAs₆ octahedron, angles 77 to 105°]", "Co2": "6 As (1 at 2.28, 2 at 2.35 and 3 at 2.43 Å) and 2 Co at 2.69 and 2.73 Å [CoAs₆ octahedron, angles 74 to 103°]", "Co3": "6 As at 2.31 to 2.61 Å and 2 Rh at 2.73 Å [CoAs₆ octahedron, uneven bonds, angles 70 to 102°]", "Rh": "6 As at 2.38 to 2.58 Å and 4 Co (2 at 2.73 and 2 at 3.00 Å) [RhAs₆ octahedron, angles 73 to 104°]", "As1 and As2": "4 Co at 2.28 to 2.47 Å and 2 Rh at 2.47 to 2.53 Å", "As3": "5 Co (1 at 2.31, 2 at 2.38 and 2 at 2.43 Å) and 1 Rh at 2.58 Å", "As4": "5 Co (2 at 2.35, 2 at 2.48 and 1 at 2.61 Å) and 1 Rh at 2.38 Å"}, "shortest_distances_of_other_pairs_Å": {"Rh–Rh": 3.5}, "lowest_mixture_of_other_formulas": [{"formula": "CoAs2", "space_group": "P2_1/c", "share_of_atoms": 0.375, "formation_energy_eV_per_atom": -0.277, "structure_is_from": "the Materials Project"}, {"formula": "RhAs2", "space_group": "P2_1/c", "share_of_atoms": 0.375, "formation_energy_eV_per_atom": -0.568, "structure_is_from": "the Materials Project"}, {"formula": "Co", "share_of_atoms": 0.25}], "energy_above_that_mixture_meV_per_atom": 56}, "structure": {"cell": {"a": 5.329, "b": 3.501, "c": 5.95, "beta": 90.15}, "sites": [["Co", "1a", 0, 0, 0], ["Co", "1a", 0.4965, 0, 0.9156], ["Co", "1b", 0.4958, 0.5, 0.5115], ["Rh", "1b", 0.9955, 0.5, 0.4088], ["As", "1a", 0.3117, 0, 0.2885], ["As", "1a", 0.7846, 0, 0.6325], ["As", "1b", 0.2059, 0.5, 0.8004], ["As", "1b", 0.6952, 0.5, 0.1117]], "relaxed_in": "r²SCAN", "before_relaxation": {"source": "a calculated one from the Open Quantum Materials Database", "space_group": "Pm", "cell": {"a": 5.409, "b": 3.512, "c": 5.919, "beta": 90.24}, "sites": [["Co", "1a", 0, 0, 0], ["Co", "1a", 0.4944, 0, 0.8992], ["Co", "1b", 0.4981, 0.5, 0.5099], ["Rh", "1b", 0.9998, 0.5, 0.3953], ["As", "1a", 0.3155, 0, 0.2824], ["As", "1a", 0.7904, 0, 0.6239], ["As", "1b", 0.2041, 0.5, 0.7941], ["As", "1b", 0.6962, 0.5, 0.0995]]}}, "notes_on_the_results": {"notes": ["Through its 6 As, Co1 shares faces with 2 Co, edges with 2 Co and 4 Rh, and corners with 12 Co (Co–As–Co 121 to 133°). Through its 6 As, Co2 shares faces with 2 Co, edges with 6 Co, and corners with 4 Co (Co–As–Co 133°) and 8 Rh. Through its 6 As, Co3 shares faces with 2 Rh, edges with 6 Co, and corners with 8 Co (Co–As–Co 121 to 133°) and 4 Rh. Through its 6 As, Rh shares faces with 2 Co, edges with 4 Co and 2 Rh, and corners with 12 Co.", "The formation energy is relative to ferromagnetic fcc Co (lower in r²SCAN than its usual form), fcc Rh and black As (not its usual form).", "The relaxed crystal is itself among the listed phases, one from OQMD."]}, "run_times": {"relaxation_and_ground_state": ["The learned potential PET-OMat, first guess at the structure, which DFT may not use (8 atoms): 9 s on 4 vCPUs (Intel Xeon).", "r²SCAN single point, 2 runs (8 atoms): 21 s (90 k-points, spin-polarised) and 23 s (400 k-points, light settings) on 4 vCPUs (AMD EPYC).", "r²SCAN single point, 25 runs (spin-polarised): from 13 s (8 atoms, 400 k-points, light settings) to 89 s (16 atoms, 192 k-points, light settings) on 16 vCPUs (AMD EPYC), summing to 17 min.", "r²SCAN relaxation, 3 runs (spin-polarised, 6 steps): from 34 s (8 atoms, 350 k-points) to 55 s (16 atoms, 180 k-points) on 16 vCPUs (AMD EPYC), summing to 2.2 min.", "r²SCAN single point (16 atoms, 192 k-points, spin-polarised, light settings): 6.2 min on 32 vCPUs (AMD EPYC).", "r²SCAN single point, 2 runs (16 atoms, 192 k-points, spin-polarised, light settings): 1.7 to 3.7 min each on 16 vCPUs (AMD EPYC).", "r²SCAN single point with band energies (8 atoms, 784 k-points, bands at 527 k-points, spin-polarised): 42 s on 16 vCPUs (AMD EPYC).", "Together these used 10 vCPU-hours."]}}